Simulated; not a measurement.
{"formula": "Cs2CdGe3Se8", "space_group": "P2_12_12_1", "property": "the gap and the moments in a hybrid functional", "method": {"name": "a hybrid functional, starting from the crystal as relaxed in r²SCAN+rVV10", "program": "dft", "settings": {"hybrid": "r2SCANh"}, "run_in": "r²SCANh", "as_run": ["The DFT code calculated the crystal as relaxed in r²SCAN+rVV10, with no atom moved, in r²SCANh, which has 10% exact exchange at every range, with the rest of exchange and correlation from r²SCAN."], "in_general": "Bands and any moments are made self-consistent in the hybrid from the ground state's magnetic order, with atoms held and without spin–orbit coupling. The less a crystal screens, the more exact exchange it needs. In our tests against 125 nonmagnetic solids' measured gaps, HSE06 was mostly nearer where PBE0 gave under 5 eV, which averaged 0.5 too wide. PBE0 was nearer above. Beyond 6.5 eV both fell short. The DFT code gives the levels and the moments, and our own scripts find the band edges among them."}, "notes": ["The DFT code calculated the crystal as relaxed in r²SCAN+rVV10, with no atom moved, in r²SCANh, which has 10% exact exchange at every range, with the rest of exchange and correlation from r²SCAN."], "values": {"band_gap_by_r²SCANh_in_eV": 2.41}, "structure": {"cell": {"a": 7.716, "b": 12.597, "c": 17.847}, "sites": [["Cs", "4a", 0.2307, 0.1874, 0.3472], ["Cs", "4a", 0.2446, 0.1187, 0.9492], ["Cd", "4a", 0.0176, 0.0014, 0.6534], ["Ge", "4a", 0.0178, 0.5272, 0.3452], ["Ge", "4a", 0.2368, 0.5532, 0.675], ["Ge", "4a", 0.2412, 0.5633, 0.0167], ["Se", "4a", 0.0049, 0.9121, 0.2635], ["Se", "4a", 0.0005, 0.401, 0.4477], ["Se", "4a", 0.0065, 0.1279, 0.7717], ["Se", "4a", 0.0138, 0.1275, 0.5341], ["Se", "4a", 0.2177, 0.3687, 0.6408], ["Se", "4a", 0.2246, 0.1361, 0.1509], ["Se", "4a", 0.2317, 0.3785, 0.0496], ["Se", "4a", 0.2409, 0.365, 0.8414]], "relaxed_in": "r²SCAN+rVV10", "starting_structure": "a measured one from the Crystallography Open Database"}, "notes_on_the_results": {"notes": ["Band gap (r²SCANh): 2.41 eV, indirect, from a point near k = (0, 0.31, 0) to Γ. At their nearest, the two edges' k-points lie 0.15 Å⁻¹ apart. The least direct gap is 2.44 eV, at a point near k = (0, 0.31, 0). r²SCAN+rVV10's own gap is 1.83 eV, and its least direct gap is 1.85 eV. Here k is in the reciprocal axes of the conventional cell."]}, "run_times": {"this_calculation": ["r²SCANh single point with band energies (56 atoms, 4 k-points, bands at 2 k-points): 7.2 min on 32 vCPUs (Intel Xeon)."]}}